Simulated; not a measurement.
{"formula": "Rb4MgH6", "space_group": "P4/mnc", "property": "Bader charges", "method": {"name": "r²SCAN, with Bader's analysis of the density", "program": "our DFT code", "known_error": "In our tests on over 100 crystals, our DFT code's and VASP's mean charges of an element differed by 0.01 e in the median, and by about 0.3 e at most, in perchlorates, where our DFT code's match a calculation with all the electrons."}, "notes": ["A Bader charge is not an oxidation state: in a salt it's usually smaller, and in an alloy it also counts how the atoms share the space.", "Our own script averages the atoms' charges, and gives any maximum of the density on a bond between two like atoms of a non-metal or metalloid to those atoms.", "The remaining notes are on the crystal's structure and ground state.", "The gap in r²SCAN is typically 20 to 30% too narrow, by our tests."], "structure": {"cell": {"a": 7.756, "c": 8.21}, "sites": [["Rb", "8g", 0.1703, 0.6703, 0.25], ["Mg", "2a", 0, 0, 0], ["H", "4e", 0, 0, 0.2383], ["H", "8h", 0.0839, 0.2593, 0]], "relaxed_in": "r²SCAN", "starting_structure": "a calculated one from the Alexandria database"}, "values": {"mean_charges_e": {"Rb": 0.79, "Mg": 1.65, "H": -0.8}, "mean_basin_volumes_Å3": {"Rb": 30.4, "Mg": 6.2, "H": 18.3}}, "ground_state": {"method": "r²SCAN", "program": "our DFT code", "energy_above_hull_meV_per_atom": 53, "magnetic_order": "none"}, "notes_on_the_results": {"notes": ["The basins leave out 4% of the cell, where the density is under 0.001 electrons per bohr³."]}, "run_times": {"this_property": ["Our DFT code, r²SCAN single point with Bader charges (22 atoms, 5×5×5 k-mesh): 19 s on 4 vCPUs (Intel Xeon)."]}}